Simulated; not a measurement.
{"formula": "CaAg2Au2", "space_group": "I4/mmm", "property": "Bader charges", "method": {"name": "r²SCAN, with Bader's analysis of the density", "program": "our DFT code", "known_error": "In our tests on over 100 crystals, our DFT code's and VASP's mean charges of an element differed by 0.01 e in the median, and by about 0.3 e at most, in perchlorates, where our DFT code's match a calculation with all the electrons."}, "notes": ["A Bader charge is not an oxidation state: in a salt it's usually smaller, and in an alloy it also counts how the atoms share the space.", "Our own script averages the atoms' charges, and gives any maximum of the density on a bond between two like atoms of a non-metal or metalloid to those atoms.", "Electrons between the atoms, as in an electride, count as an atom's unless the density has a maximum there.", "The values leave out spin–orbit coupling."], "structure": {"cell": {"a": 3.985, "c": 13.405}, "sites": [["Ca", "2a", 0, 0, 0], ["Ag", "4d", 0, 0.5, 0.25], ["Au", "4e", 0, 0, 0.3994]], "relaxed_in": "r²SCAN", "starting_structure": "a calculated one from the Alexandria database"}, "values": {"mean_charges_e": {"Ca": 1.48, "Ag": 0.04, "Au": -0.78}, "mean_basin_volumes_Å3": {"Ca": 14.1, "Ag": 19.4, "Au": 26.8}}, "ground_state": {"method": "r²SCAN", "program": "our DFT code", "energy_above_hull_meV_per_atom": 56, "magnetic_order": "none"}, "run_times": {"this_property": ["Our DFT code, r²SCAN single point with Bader charges (5 atoms, 800 k-points): 15 s on 4 vCPUs (AMD EPYC)."]}}